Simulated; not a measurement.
{"formula": "YCoAs2", "space_group": "P4/nmm", "property": "orbital make-up of the electronic states", "method": {"name": "r²SCAN, with Löwdin's projections of the states", "program": "our DFT code", "known_error": "In our tests on 61 crystals, our DFT code and VASP agreed within 0.05 eV on a centre and 1 point on a share nine times in ten, but another choice of orbitals often changes a share by 10 to 60% of itself, and typically moves a centre by 0.1 eV, or by 0.3 for an early metal's d and 0.7 for a metal's p."}, "notes": ["Our DFT code projects the states on free atoms' orbitals, made orthogonal by Löwdin's method, and our own script averages over energy, so counts and shares are approximate.", "A shell's centre is the mean energy of the middle 80% of its filled states, over all its element's atoms, and its marks are the means around their 10% and 90% points. Its count includes its share of the bonds, so a formally empty shell has one too.", "Energies are from the Fermi level, and states are counted down to −12 eV, or −17 for Y 4d, As 4s and As 4p. A shell may have gaps between its marks, so its centre is a mean and needn't be a level. Weight in a distant band can pull a mark far out, and the centre too.", "Densities of states are of both spins, and are converged to about 5%, except beside narrow peaks and in dips. Those at the Fermi level are averaged over about 0.1 eV, so beside a steep edge they take in its tail.", "The rest of the states lies in shells that aren't named, such as most elements' outer s, or in no orbital, as between the atoms. Most metals' empty p shells aren't projected on, so their neighbours' counts and shares take in part of that weight.", "The d shell of Y is wide enough to take in part of the neighbours' states, so its weight in the filled states and at the Fermi level can be too high.", "The remaining notes are on the crystal's structure and ground state.", "r²SCAN puts the magnetic metals Cr, Fe and Co too low in energy beside many of their compounds, so one that has been made can seem unstable, most of all where that element is among its competing phases.", "r²SCAN can give a metal moments that are too large, or that the real one lacks, and can choose the wrong order."], "caution": "The crystal's structure or ground state is in some doubt; see the notes after the results.", "structure": {"origin_choice": 2, "cell": {"a": 3.935, "c": 9.383}, "sites": [["Y", "2c", 0.25, 0.25, 0.26], ["Co", "2a", 0.75, 0.25, 0], ["As", "2b", 0.75, 0.25, 0.5], ["As", "2c", 0.25, 0.25, 0.8671]], "relaxed_in": "r²SCAN", "starting_structure": "a calculated one from the Alexandria database"}, "values": {"filled_shells": {"Y 4d": {"electrons_per_atom": 2.2, "centre_eV": null, "lower_mark_eV": null, "upper_mark_eV": -0.5}, "Co 3d": {"electrons_per_atom": 8.0, "centre_eV": -1.86, "lower_mark_eV": -4.1, "upper_mark_eV": -0.6}, "As 4s": {"electrons_per_atom": 1.6, "centre_eV": -11.51, "lower_mark_eV": -13.0, "upper_mark_eV": -6.7}, "As 4p": {"electrons_per_atom": 3.6, "centre_eV": -3.8, "lower_mark_eV": -6.2, "upper_mark_eV": -1.4}}, "states_at_the_fermi_level_per_eV_per_atom": 0.53, "mean_states_per_eV_per_atom_in_ranges_from_the_fermi_level": {"−1.5 to 0 eV": 0.86, "−0.3 to 0 eV": 0.51, "0 to 0.3 eV": 0.47, "0 to 1.5 eV": 0.44}, "shares_at_the_fermi_level_percent": {"Co 3d": 38, "As 4p": 28, "Y 4d": 26, "As 4s": 3, "the rest": 5}, "states_at_the_fermi_level_per_eV_per_atom_of_its_element": {"Y 4d": 0.55, "Co 3d": 0.81, "As 4s": 0.027, "As 4p": 0.3}}, "ground_state": {"method": "r²SCAN", "program": "our DFT code", "energy_above_hull_meV_per_atom": 130, "magnetic_order": "antiferromagnetic", "kind_of_order_is_decided_in_this_method": false}, "notes_on_the_results": {"notes": ["Part of Y 4d lies far down, among the s bands, which pull its lower mark down to −10.1 eV, and can pull its centre too, which comes out at −3.24 eV, so neither is given as a value.", "Within 1.5 eV of the Fermi level the density of states, per eV and atom and averaged over about 0.1 eV, is highest (1.23) at the lower end of that range. Within 1.5 eV of the Fermi level it is lowest (0.22) at the upper end of that range.", "The remaining notes are on the crystal's structure and ground state.", "The magnetic order is undecided, since the lowest states are too close to rank with confidence."]}, "run_times": {"this_property": ["Our DFT code, r²SCAN single point with density of states (16 atoms, 243 k-points, 1,156-point k-mesh for the density of states, spin-polarised): 53 s on 16 vCPUs (Intel Xeon)."]}}